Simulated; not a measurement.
{"formula": "AcNiSi3", "space_group": "I4mm", "property": "Bader charges", "method": {"name": "r²SCAN, with Bader's analysis of the density", "program": "our DFT code", "known_error": "In our tests on over 100 crystals, our DFT code's and VASP's mean charges of an element differed by 0.01 e in the median, and by about 0.3 e at most, in perchlorates, where our DFT code's match a calculation with all the electrons."}, "notes": ["Sites are numbered by element in the order of the structure's list, and are given only where an element's atoms differ by 0.05 e or more.", "A Bader charge is not an oxidation state: in a salt it's usually smaller, and in an alloy it also counts how the atoms share the space.", "Our own script averages the atoms' charges, and gives any maximum of the density on a bond between two like atoms of a non-metal or metalloid to those atoms.", "Electrons between the atoms, as in an electride, count as an atom's unless the density has a maximum there.", "The values leave out spin–orbit coupling."], "values": {"mean_charges_e": {"Ac": 1.67, "Ni": -0.65, "Si": -0.34}, "charges_of_unlike_sites_e": {"Si1": -0.55, "Si2": -0.24}, "mean_basin_volumes_Å3": {"Ac": 22.4, "Ni": 15.0, "Si": 17.5}}, "structure": {"cell": {"a": 4.318, "c": 9.63}, "sites": [["Ac", "2a", 0, 0, 0], ["Ni", "2a", 0, 0, 0.3484], ["Si", "2a", 0, 0, 0.602], ["Si", "4b", 0, 0.5, 0.2465]], "relaxed_in": "r²SCAN", "starting_structure": "a calculated one from the Alexandria database"}, "ground_state": {"method": "r²SCAN", "program": "our DFT code", "energy_above_hull_meV_per_atom": 0, "magnetic_order": "none"}, "run_times": {"this_property": ["Our DFT code, r²SCAN single point with Bader charges (5 atoms, 972 k-points): 41 s on 4 vCPUs (Intel Xeon)."]}}